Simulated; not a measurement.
{"formula": "Sc2InSe", "space_group": "P6_3/mmc", "property": "surface energy and work function", "of": {"face": "(0 0 0 1)", "termination": "half a plane of Se, with Sc at 1.62 Å beneath it as cut"}, "method": {"name": "r²SCAN on a slab", "program": "dft", "known_error": "In our r²SCAN tests, work functions were 0.2 eV too low on average and up to 0.7 (37 faces of 16 crystals), and five elements' mean surface energies within 21% of measurement; compounds' are untested."}, "notes": ["The surface stress is rough: in our test on one face of a metal, it went from 0.8 to 1.9 N/m with the mesh and the thickness.", "The cut leaves half of one plane on each side, and a face that ends in a whole plane can have very different values.", "The cut breaks 25.4 Sc–Se (2.67 Å) bonds per nm², for the two new faces together.", "The slab is bare and stoichiometric. A learned potential (PET-OMat) chose its cut and starting positions, from which r²SCAN relaxed it. A reconstruction may have been missed, and no other thickness was tried."], "structure": {"cell": {"a": 3.691, "c": 15.27}, "sites": [["Sc", "4f", "1/3", "2/3", 0.6059], ["In", "2c", "1/3", "2/3", 0.25], ["Se", "2a", 0, 0, 0]], "relaxed_in": "r²SCAN", "starting_structure": "a calculated one from the Alexandria database", "slab": {"atoms": 16, "thickness_A": 15.3, "surface_cell": {"a": 3.69, "b": 6.39, "gamma": 90.0}}}, "values": {"surface_energy_J_per_m2": 1.32, "work_function_eV": 4.54, "tensile_surface_stress_averaged_over_directions_N_per_m": 0.9, "outer_atoms_move_out_from_slab_middle_A": {"Se": -0.04}}, "ground_state": {"method": "r²SCAN", "program": "dft", "energy_above_hull_meV_per_atom": 62, "magnetic_order": "none"}, "notes_on_the_results": {"notes": ["Another cut of this face gives 1.52 J/m², as the mean of its two sides."]}, "run_times": {"this_property": ["The learned potential PET-OMat, first guess at the structure, which DFT may not use (8 atoms): 8 s on 4 vCPUs (Intel Xeon).", "The learned potential PET-OMat, screening and relaxations of candidate slabs, 3 runs (at most 112 atoms): from 24 s (1 face) to 4.2 min (13 faces) on 16 vCPUs, summing to 6.6 min.", "r²SCAN relaxation in a fixed cell, 4 runs (cell with vacuum): from 17 s (16 atoms, 60 k-points, 5 steps) to 3.7 min (64 atoms, 15 k-points, 6 steps) on 16 vCPUs, summing to 7.0 min.", "r²SCAN relaxation in a fixed cell (8 atoms, 100 k-points, cell with vacuum, 4 steps): 52 s on 4 vCPUs (Intel Xeon).", "r²SCAN single point, 6 runs: from 26 s (16 atoms, 135 k-points, cell with vacuum) to 4.0 min (64 atoms, 32 k-points, cell with vacuum) on 16 vCPUs, summing to 12 min.", "r²SCAN single point, 4 runs (8 atoms): from 16 s (1,125 k-points) to 1.8 min (1,260 k-points) on 4 vCPUs (Intel Xeon), summing to 3.8 min.", "Together these used 7.2 vCPU-hours.", "These runs were for 5 cuts of its faces together."]}}